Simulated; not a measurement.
{"formula": "Ba(N3)2", "space_group": "P2_1/m", "property": "band gap", "method": {"name": "HSE06, without phonons or spin–orbit coupling, but for the values that name the coupling", "program": "dft"}, "notes": ["The remaining notes are on the crystal's structure and ground state.", "r²SCAN makes azides too stable beside N₂. So an azide can seem stable though the real one would release energy by giving off N₂."], "values": {"band_gap_eV": 5.09, "gap_type": "direct", "valence_top_at": "Γ", "conduction_bottom_at": "Γ", "least_direct_gap_eV": 5.09, "band_gap_with_spin_orbit_eV": 5.09}, "structure": {"cell": {"a": 5.451, "b": 4.389, "c": 9.634, "beta": 99.24}, "sites": [["Ba", "2e", 0.1722, 0.25, 0.2175], ["N", "2e", 0.1386, 0.25, 0.9032], ["N", "2e", 0.3508, 0.25, 0.8922], ["N", "2e", 0.5615, 0.25, 0.8837], ["N", "2e", 0.7088, 0.25, 0.3341], ["N", "2e", 0.7421, 0.25, 0.4575], ["N", "2e", 0.775, 0.25, 0.5811]], "relaxed_in": "r²SCAN", "starting_structure": "a measured one from the Crystallography Open Database"}, "ground_state": {"method": "r²SCAN", "program": "dft", "energy_above_hull_meV_per_atom": 65, "band_gap_eV": 4.26, "magnetic_order": "none"}, "notes_on_the_results": {"notes": ["Spin–orbit coupling doesn't change the gap in r²SCAN on this structure, and so is taken not to change HSE06's."], "on_the_method": {"known_error": "In our tests on crystals other than halides to which it gave 4 to 6 eV, HSE06 missed 14 measured band gaps by 0.4 eV on average, nearly always too narrow, and 28 edges of absorption by as much, either way."}}, "run_times": {"this_property": ["HSE06 single point with band energies (14 atoms, 24 k-points, bands at 1 k-point): 29 s on 16 vCPUs (AMD EPYC).", "r²SCAN+SOC single point with band energies (14 atoms, 48 k-points, with a search for the band edges): 57 s on 16 vCPUs (AMD EPYC).", "Together these used 23 vCPU-minutes.", "Of these, the runs added for a study of the band edges with spin–orbit coupling used 15 vCPU-minutes."]}}